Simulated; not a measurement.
{"formula": "AsSeI", "space_group": "P2_1/c", "property": "the band gap in LAK, TASK, mTASK or HLE17, semilocal stand-ins for a hybrid", "method": {"name": "a meta-GGA made for gaps, starting from the crystal as relaxed in r²SCAN+rVV10", "program": "VASP 6.6.1", "settings": {"functional": "TASK"}, "run_in": "TASK", "in_general": "Each meta-GGA is self-consistent on the ground state's structure and magnetic order, without spin–orbit coupling. Against measured gaps, our mean signed errors for s–p semiconductors and for insulators over 4.5 eV were: TASK +0.1 and −0.5 eV, mTASK +0.4 and +0.5, LAK −0.2 and −2.4, HLE17 −0.3 and −1.7, and r²SCAN −0.6 and −2.5. All were low for oxides with empty d shells, and TASK averaged −0.7 in oxides and fluorides. VASP gives the levels, and our own scripts find the band edges. Any check in GPAW calls Libxc through a wrapper of our own for LAK and HLE17, and makes some of its PAW files afresh."}, "structure": {"cell": {"a": 8.903, "b": 4.097, "c": 13.001, "beta": 130.51}, "sites": [["As", "4e", 0.2207, 0.1269, 0.3616], ["Se", "4e", 0.0882, 0.5458, 0.1853], ["I", "4e", 0.3587, -0.0036, 0.0808]], "relaxed_in": "r²SCAN+rVV10", "starting_structure": "a measured one from the Crystallography Open Database"}, "values": {"band_gap_in_TASK_in_eV": 2.0, "excess_of_the_least_direct_gap_over_the_band_gap_in_TASK_in_eV": 0.05}, "notes_on_the_results": {"notes": ["Band gap in TASK, by VASP, on the structure that r²SCAN+rVV10 gave: 2.00 eV, indirect, from Γ to the zone-boundary point k = (0.5, 0, 0). The least direct gap is 2.05 eV, at the zone-boundary point k = (0.5, 0, 0). Here k is in the reciprocal axes of the conventional cell.", "Band gap in r²SCAN+rVV10 itself, by our DFT code in the ground state: 1.58 eV, indirect, from Γ to the zone-boundary point k = (0.5, 0, 0)."]}, "run_times": {"this_calculation": ["VASP, TASK ground state and band-edge search (12 atoms, 30 k-points): 3.5 min on 16 vCPUs (Intel Xeon)."]}}